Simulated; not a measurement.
{"formula": "CaTiTeO6", "space_group": "P312", "property": "quasiparticle band gap", "method": {"name": "G₀W₀ from r²SCAN with the DFT code's correction for the incomplete basis, without phonons or spin–orbit coupling, but for the values that name the coupling", "program": "The DFT code, with the basis correction from", "known_error": "In our tests on 28 compounds of Ti, V or Cr, G₀W₀ from r²SCAN with the basis correction and the self-energy's diagonal alone missed 9 measured band gaps by 0.3 eV on average (by 6% in the median) and by 0.9 at worst, and was too wide in 7 and too narrow in 2. It lay from 0.27 eV below to 2.61 eV above the 19 measured optical gaps, which excitons can lower, and differed from them by 32% in the median. Spin–orbit coupling was included in 24 of those tests."}, "notes": ["For the gap with spin–orbit coupling, each band edge is moved as the coupling moves it in r²SCAN.", "Excitons absorb light below this gap: by some tens of meV in a covalent semiconductor, by up to several tenths of an eV in an oxide, and by 1 to 4 eV where molecular ions or separate groups, such as NO₂⁻ or VO₄³⁻, hold them."], "values": {"band_gap_eV": 4.82, "gap_type": "indirect", "valence_top_at": "M", "conduction_bottom_at": "Γ", "least_direct_gap_eV": 5.14, "least_direct_gap_at": "Γ", "numerical_error_eV": 0.25, "quasiparticle_weight_at_valence_top": 0.75, "quasiparticle_weight_at_conduction_bottom": 0.77, "gap_between_the_same_states_in_r²SCAN_eV": 3.08, "gap_between_the_same_states_with_bare_exchange_eV": 14.8, "band_gap_with_spin_orbit_eV": 4.82, "least_direct_gap_with_spin_orbit_eV": 5.14}, "structure": {"cell": {"a": 5.16, "c": 5.007}, "sites": [["Ca", "1a", 0, 0, 0], ["Ti", "1d", "1/3", "2/3", 0.5], ["Te", "1f", "2/3", "1/3", 0.5], ["O", "6l", 0.3758, 0.0061, 0.7131]], "relaxed_in": "r²SCAN", "starting_structure": "a calculated one, made by putting other elements into a structure from the Materials Project or the Crystallography Open Database and relaxing it with the learned potential PET-OMat"}, "ground_state": {"method": "r²SCAN", "program": "dft", "energy_above_hull_meV_per_atom": 0, "band_gap_eV": 3.08, "band_gap_with_spin_orbit_eV": 3.09, "magnetic_order": "none"}, "notes_on_the_results": {"notes": ["On 64 k-points, with the screening and the empty bands cut off at 100 eV, G₀W₀'s gap is an unconverged 4.78 eV between the final edge states. Extrapolating the mesh, from 24 and 64 points, changes that by 0.00 eV. The DFT code's own correction for the incomplete basis, taken from two further runs on that finer mesh, one without it and one with it and with the program's own choice of bands and screening cutoff, changes it by +0.04 eV. The numerical error is about ±0.25 eV, mostly from the basis. The basis's share of that error isn't measured for this crystal, but is taken as 40% of the correction, and at least 0.25 eV.", "The compact d levels of Ti converge very slowly with the basis in GW, so where they form a band edge, the gap rests on the DFT code's correction for that basis, and may be off by a few tenths of an eV. Its accuracy isn't established for Ti, where the error may be larger.", "Spin–orbit coupling changes r²SCAN's gap by under 0.02 eV.", "As is usual, this G₀W₀ takes only the self-energy's diagonal, and linearises the quasiparticle equation. The weights Z are from the runs without the basis correction.", "The DFT code gives the quasiparticle levels and their correction for the basis, and our own scripts extrapolate them in k-points and interpolate them onto a denser mesh of k-points."]}, "run_times": {"this_property": ["G₀W₀@r²SCAN quasiparticle energies with their ground state, 2 runs (9 atoms, 299 bands, 100 eV screening cutoff): 23 s (24 k-points) and 35 s (4×4×4 k-mesh) on 4 vCPUs (Intel Xeon).", "r²SCAN single point with band energies, 2 runs (9 atoms, 96 k-points): 6 s (bands at 1 k-point) and 7 s (bands at 4 k-points) on 4 vCPUs (Intel Xeon).", "G₀W₀@r²SCAN quasiparticle energies without the basis correction, with their ground state (9 atoms, 4×4×4 k-mesh, 299 bands, 100 eV screening cutoff): 86 s on 4 vCPUs (Intel Xeon).", "G₀W₀@r²SCAN quasiparticle energies with the basis correction, with their ground state (9 atoms, 4×4×4 k-mesh, 210 bands, 100 eV screening cutoff): 88 s on 4 vCPUs (Intel Xeon).", "r²SCAN+SOC single point with band energies (9 atoms, 96 k-points, with a search for the band edges over many further k-points): 12 s on 16 vCPUs (Intel Xeon).", "Together these used 20 vCPU-minutes."]}}